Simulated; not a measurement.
{"material": "amorphous SiO₂/largely crystalline HfO₂ with an oxide layer of 75% Ta and 25% Sn", "family": "dipole layers between amorphous silica and largely crystalline hafnia", "design": {"dopant": "Ta", "codopant": "Sn", "share": 25}, "added_cations_1e14_per_cm2": {"Sn": 1.81, "Ta": 5.44}, "method": "Learned potentials made this structure. NEP89 quenched the two films, and PET-MAD relaxed them, and then, with every mass set to 25 u, melted the middle of the stack at 5000 K, held it at 3200 K for 4.5 ps, cooled it to 1400 K in 9 ps and then to 100 K, and relaxed it. r²SCAN at 500 eV (PAW, Γ point, dipole correction) then relaxed it for up to 12 steps, towards 0.12 eV/Å. Atoms tagged 0 stayed where the potentials put them, and those tagged 2 moved as one body. The undoped stacks' and crystalline oxides' values were calculated beforehand in the DFT code, with the same PAW files. A threshold shift is the vacuum step of a blank, which is the same stack with a layer of HfO₂, less this stack's.", "check_against_measurements": "This method missed its check: for six elements, differences between mean shifts were 0.32 V off, where 0.25 was allowed and predicting no change gives 0.44. That supports a large change's direction, and not its size. The other quantities are unchecked. No measured shift was compared for Sn.", "limits": "There is no silicon channel, gate metal or fixed charge, and the layer was put at the interface by hand. The potentials have no explicit long-range electrostatics. PET-MAD's energies favour large dipoles more than r²SCAN's do, so it probably exaggerates differences between layers. The slab's free faces can set its gap. The melt's height is fixed by an assumed volume for each oxide, which the added thickness mostly repeats.", "note": "This is one small glass. Its step scatters from glass to glass by 0.6 to 1.2 V, depending on the layer, so only the mean of many is a prediction. A state's shares are as the DFT code divides it among the atoms, and another division would give other shares.", "zero_of_the_shifts": "The blank only adds HfO₂ to HfO₂, which should shift nothing, yet its vacuum step lies 0.26 ± 0.05 V from that of the stack with no layer, for an unknown cause. So the zero of these shifts is unsure by about that much, and those from the blank were mostly more negative than the measured ones. This layer's mean shift is negative from the blank and positive from the stack with no layer, so the calculation doesn't show which way it moves a threshold.", "threshold_shift_of_all_cells_V": {"mean": -0.155, "standard_error": 0.073, "cells": 118, "mean_from_the_stack_with_no_layer": 0.145}, "r2SCAN": {"vacuum_step_hafnia_less_silica_eV": -0.374, "slab_gap_eV": 1.95, "highest_filled_state_shares": {"O": 0.95, "Si": 0.0, "Hf": 0.05, "Ta": 0.0, "Sn": 0.0}, "lowest_empty_state_shares": {"O": 0.55, "Si": 0.04, "Hf": 0.0, "Ta": 0.0, "Sn": 0.4}, "threshold_shift_V": -1.248, "largest_force_left_eV_per_angstrom": 0.111, "dopants": {"Sn": {"effective_coordination_number": 5.0, "oxygen_bond_angstrom": 2.035, "share_of_its_oxygens_on_Si": 0.55, "share_of_its_oxygens_on_Hf": 0.55}, "Ta": {"effective_coordination_number": 5.04, "oxygen_bond_angstrom": 1.937, "share_of_its_oxygens_on_Si": 0.27, "share_of_its_oxygens_on_Hf": 0.5}}, "Si_O_Si_bridges": 42, "oxygens_on_one_Si": 12, "O_O_bonds": 0}, "structure_from_the_learned_potentials": {"cell_angstrom": [10.5, 10.5, 30.0], "elements": "O Si O Si O O O Si Si Si Si O O O O O O O Si O O O O O O O O Si Si O O O Si Si Si Si O O O O O Si O Si Si O O Si O O O Si Si Si O O Si O O O O O O O O O O Si Si O O Si O O O O Hf O Hf O Hf O O O O O O O Hf O O O O Hf O Hf Hf Hf Hf Hf O O O O O O O O Hf Hf O O O O O O O O Hf Hf O O Hf O Hf O O Hf O Hf O Hf O O Hf O Hf O Hf Hf O Hf O O O O O Ta O O Ta Ta O Ta O O Ta O Sn O O O O O O O O O Ta O Sn", "tags": "111000110111011110001100110111010010110011110001111000000001000001000001122112111111121221121221221122221211112111222112122222222112112122121122111111111111111111111111111", "positions_angstrom": [[6.869, 7.254, 11.864], [3.496, 2.543, 12.218], [6.494, 2.303, 10.251], [8.991, 2.382, 6.566], [5.299, 9.043, 7.466], [9.316, 6.219, 5.48], [3.537, 4.145, 12.135], [9.098, 1.768, 11.536], [4.609, 7.704, 8.049], [4.413, 5.304, 12.832], [6.296, 1.55, 11.701], [1.823, 10.294, 10.503], [9.418, 9.768, 7.828], [10.225, 0.796, 12.159], [7.37, 5.332, 10.234], [3.995, 6.69, 12.049], [5.978, 4.951, 12.523], [3.86, 3.095, 8.354], [1.38, 1.75, 6.926], [6.755, 5.609, 5.473], [4.068, 5.385, 14.386], [4.445, 7.835, 9.665], [10.026, 8.776, 5.48], [5.055, 3.831, 6.214], [5.024, 2.028, 12.531], [8.742, 1.066, 10.106], [8.08, 2.36, 7.92], [3.599, 6.718, 10.488], [8.807, 8.57, 14.358], [1.147, 9.532, 17.163], [10.437, 7.407, 7.678], [0.613, 5.381, 11.894], [5.292, 5.45, 6.147], [2.692, 6.386, 6.498], [2.656, 0.896, 9.638], [8.342, 5.941, 9.106], [8.448, 7.181, 15.034], [9.918, 5.728, 9.65], [0.071, 2.704, 6.839], [8.96, 0.892, 5.862], [4.153, 5.34, 9.79], [9.978, 4.398, 12.479], [0.099, 3.64, 13.731], [0.892, 5.555, 10.31], [9.948, 10.167, 6.33], [8.339, 5.241, 7.666], [8.464, 3.611, 5.648], [7.493, 1.55, 9.172], [7.324, 9.41, 14.177], [1.753, 4.28, 9.755], [0.706, 0.869, 14.974], [4.161, 2.634, 6.832], [5.199, 0.071, 7.981], [8.218, 5.172, 6.046], [0.951, 0.298, 6.327], [2.693, 2.35, 6.16], [10.4, 7.28, 6.047], [2.547, 5.174, 7.591], [3.906, 0.121, 8.959], [10.176, 8.693, 10.162], [8.208, 7.57, 8.947], [5.4, 6.366, 7.514], [3.919, 6.022, 5.463], [6.625, 0.3, 8.688], [1.715, 1.569, 8.489], [3.116, 1.961, 10.759], [4.995, 1.237, 6.854], [9.597, 8.398, 8.678], [3.162, 4.442, 8.918], [3.12, 7.67, 7.392], [1.366, 6.71, 5.646], [7.241, 5.673, 11.837], [2.463, 2.183, 13.378], [1.862, 9.674, 24.532], [1.863, 6.176, 24.537], [9.194, 8.768, 12.707], [3.546, 6.633, 15.827], [1.86, 2.674, 24.533], [5.96, 9.585, 15.945], [2.416, 8.13, 18.959], [3.85, 1.17, 20.285], [5.407, 6.188, 20.932], [5.418, 1.073, 15.725], [0.207, 6.231, 20.806], [7.608, 9.234, 16.966], [4.267, 4.426, 22.523], [5.325, 7.743, 18.934], [9.516, 4.432, 22.522], [3.012, 7.925, 24.108], [5.458, 2.625, 20.862], [7.865, 7.899, 18.986], [9.52, 7.924, 22.524], [10.414, 0.631, 18.947], [3.009, 0.924, 24.105], [6.787, 0.927, 22.72], [1.394, 6.391, 18.746], [0.426, 9.674, 23.003], [5.677, 6.176, 23.007], [6.648, 9.531, 19.117], [9.298, 7.912, 20.469], [9.513, 0.931, 22.52], [1.542, 4.426, 22.718], [9.553, 9.678, 24.471], [9.551, 2.679, 24.473], [2.747, 5.815, 17.415], [9.554, 6.176, 24.479], [8.191, 3.456, 17.941], [2.08, 7.709, 15.196], [3.93, 8.007, 20.366], [9.557, 4.311, 20.523], [6.791, 4.427, 22.717], [2.902, 2.866, 20.414], [8.164, 5.877, 20.43], [5.35, 9.7, 20.716], [4.263, 0.926, 22.523], [7.114, 6.176, 24.536], [4.304, 9.677, 24.481], [0.15, 4.54, 18.79], [6.658, 2.722, 19.098], [8.258, 0.926, 24.105], [2.795, 9.894, 20.582], [4.304, 6.174, 24.476], [8.263, 7.925, 24.107], [1.546, 7.925, 22.717], [3.009, 4.424, 24.107], [7.11, 2.678, 24.534], [6.794, 7.924, 22.719], [5.673, 2.677, 23.007], [7.112, 9.675, 24.534], [9.145, 0.98, 20.408], [8.168, 9.662, 20.672], [5.674, 9.675, 23.008], [0.071, 3.409, 16.204], [0.24, 9.494, 20.853], [0.424, 2.676, 23.004], [0.072, 2.617, 20.956], [8.261, 4.426, 24.106], [1.538, 0.925, 22.716], [4.111, 4.437, 20.446], [0.426, 6.177, 23.007], [7.446, 0.888, 18.997], [6.643, 6.209, 19.175], [4.269, 7.932, 22.526], [4.3, 2.676, 24.475], [5.047, 7.872, 15.779], [3.174, 10.272, 15.701], [8.117, 2.849, 20.514], [1.472, 9.489, 15.367], [1.367, 9.217, 13.165], [2.903, 6.016, 20.19], [3.954, 1.154, 16.9], [9.553, 4.55, 17.253], [6.122, 10.419, 11.434], [1.285, 2.553, 14.897], [5.141, 10.036, 17.719], [4.828, 1.938, 18.48], [0.486, 9.66, 11.659], [10.379, 8.038, 18.719], [7.239, 9.076, 12.195], [5.551, 4.513, 18.908], [1.979, 6.815, 10.244], [2.69, 0.656, 18.487], [10.478, 6.272, 16.923], [9.628, 3.255, 11.345], [7.988, 5.905, 17.453], [2.782, 2.501, 16.125], [7.743, 1.698, 12.464], [9.936, 9.138, 15.33], [1.325, 9.855, 19.115], [8.585, 5.243, 12.631], [8.975, 7.686, 17.033]]}, "structure_after_r2SCAN": {"cell_angstrom": [10.5, 10.5, 30.0], "elements": "O Si O Si O O O Si Si Si Si O O O O O O O Si O O O O O O O O Si Si O O O Si Si Si Si O O O O O Si O Si Si O O Si O O O Si Si Si O O Si O O O O O O O O O O Si Si O O Si O O O O Hf O Hf O Hf O O O O O O O Hf O O O O Hf O Hf Hf Hf Hf Hf O O O O O O O O Hf Hf O O O O O O O O Hf Hf O O Hf O Hf O O Hf O Hf O Hf O O Hf O Hf O Hf Hf O Hf O O O O O Ta O O Ta Ta O Ta O O Ta O Sn O O O O O O O O O Ta O Sn", "tags": "111000110111011110001100110111010010110011110001111000000001000001000001122112111111121221121221221122221211112111222112122222222112112122121122111111111111111111111111111", "positions_angstrom": [[6.908, 7.226, 11.886], [3.522, 2.502, 12.201], [6.519, 2.283, 10.258], [8.991, 2.382, 6.566], [5.299, 9.043, 7.466], [9.316, 6.219, 5.48], [3.575, 4.1, 12.078], [9.136, 1.734, 11.536], [4.609, 7.704, 8.049], [4.428, 5.252, 12.812], [6.331, 1.516, 11.702], [1.808, 10.267, 10.48], [9.418, 9.768, 7.828], [10.236, 0.743, 12.173], [7.384, 5.321, 10.236], [4.01, 6.653, 12.051], [5.998, 4.925, 12.522], [3.86, 3.095, 8.354], [1.38, 1.75, 6.926], [6.755, 5.609, 5.473], [4.059, 5.27, 14.362], [4.438, 7.83, 9.663], [10.026, 8.776, 5.48], [5.055, 3.831, 6.214], [5.045, 1.977, 12.512], [8.77, 1.054, 10.094], [8.08, 2.36, 7.92], [3.604, 6.708, 10.494], [8.86, 8.493, 14.384], [1.23, 9.365, 17.197], [10.437, 7.407, 7.678], [0.609, 5.363, 11.898], [5.292, 5.45, 6.147], [2.692, 6.386, 6.498], [2.643, 0.874, 9.638], [8.342, 5.941, 9.106], [8.49, 7.091, 15.024], [9.923, 5.722, 9.642], [0.071, 2.704, 6.839], [8.96, 0.892, 5.862], [4.159, 5.344, 9.77], [10.009, 4.343, 12.497], [0.151, 3.569, 13.725], [0.89, 5.544, 10.319], [9.948, 10.167, 6.33], [8.339, 5.241, 7.666], [8.464, 3.611, 5.648], [7.512, 1.538, 9.176], [7.38, 9.339, 14.201], [1.754, 4.277, 9.75], [0.793, 0.758, 14.96], [4.161, 2.634, 6.832], [5.199, 0.071, 7.981], [8.218, 5.172, 6.046], [0.951, 0.298, 6.327], [2.693, 2.35, 6.16], [10.4, 7.28, 6.047], [2.547, 5.174, 7.591], [3.906, 0.121, 8.959], [10.176, 8.671, 10.158], [8.208, 7.57, 8.947], [5.4, 6.366, 7.514], [3.919, 6.022, 5.463], [6.625, 0.3, 8.688], [1.715, 1.569, 8.489], [3.116, 1.938, 10.745], [4.995, 1.237, 6.854], [9.597, 8.398, 8.678], [3.162, 4.442, 8.918], [3.12, 7.67, 7.392], [1.366, 6.71, 5.646], [7.27, 5.642, 11.849], [2.507, 2.126, 13.363], [1.967, 9.502, 24.552], [1.968, 6.004, 24.557], [9.25, 8.709, 12.727], [3.579, 6.523, 15.805], [1.965, 2.502, 24.553], [6.003, 9.457, 15.994], [2.491, 7.969, 19.018], [3.956, 1.0, 20.318], [5.495, 6.03, 20.945], [5.466, 0.937, 15.741], [0.313, 6.062, 20.819], [7.663, 9.06, 16.992], [4.372, 4.254, 22.543], [5.406, 7.584, 18.951], [9.621, 4.26, 22.542], [3.117, 7.753, 24.128], [5.559, 2.449, 20.878], [7.942, 7.739, 19.019], [9.625, 7.752, 22.543], [10.508, 0.468, 18.978], [3.114, 0.752, 24.125], [6.892, 0.755, 22.74], [1.476, 6.231, 18.775], [0.531, 9.502, 23.023], [5.782, 6.004, 23.027], [6.751, 9.38, 19.154], [9.39, 7.736, 20.493], [9.618, 0.759, 22.54], [1.647, 4.254, 22.738], [9.658, 9.506, 24.491], [9.656, 2.507, 24.493], [2.801, 5.703, 17.393], [9.66, 6.004, 24.499], [8.261, 3.329, 17.977], [2.126, 7.605, 15.156], [4.028, 7.835, 20.392], [9.656, 4.144, 20.543], [6.896, 4.255, 22.737], [3.007, 2.686, 20.456], [8.265, 5.72, 20.44], [5.44, 9.543, 20.73], [4.368, 0.754, 22.543], [7.219, 6.004, 24.556], [4.409, 9.505, 24.501], [0.206, 4.418, 18.776], [6.754, 2.559, 19.129], [8.363, 0.754, 24.125], [2.884, 9.746, 20.614], [4.409, 6.002, 24.496], [8.368, 7.753, 24.127], [1.652, 7.753, 22.737], [3.114, 4.252, 24.127], [7.215, 2.506, 24.554], [6.899, 7.752, 22.739], [5.778, 2.505, 23.027], [7.218, 9.503, 24.553], [9.238, 0.835, 20.434], [8.273, 9.501, 20.689], [5.78, 9.503, 23.028], [0.109, 3.256, 16.195], [0.354, 9.293, 20.864], [0.529, 2.504, 23.024], [0.163, 2.456, 20.958], [8.366, 4.254, 24.126], [1.643, 0.753, 22.736], [4.21, 4.258, 20.477], [0.531, 6.005, 23.027], [7.549, 0.73, 19.015], [6.721, 6.048, 19.207], [4.374, 7.76, 22.546], [4.405, 2.504, 24.495], [5.082, 7.758, 15.746], [3.234, 10.139, 15.742], [8.201, 2.698, 20.544], [1.529, 9.38, 15.405], [1.43, 9.163, 13.144], [3.001, 5.826, 20.168], [4.014, 1.042, 16.934], [9.605, 4.414, 17.246], [6.186, 10.379, 11.447], [1.349, 2.453, 14.91], [5.22, 9.901, 17.754], [4.915, 1.809, 18.487], [0.508, 9.608, 11.678], [10.448, 7.839, 18.718], [7.303, 9.042, 12.222], [5.651, 4.349, 18.942], [1.982, 6.804, 10.262], [2.783, 0.497, 18.505], [10.517, 6.122, 16.863], [9.673, 3.218, 11.337], [8.029, 5.764, 17.445], [2.838, 2.38, 16.136], [7.776, 1.684, 12.456], [9.992, 9.054, 15.349], [1.423, 9.7, 19.16], [8.601, 5.17, 12.639], [9.023, 7.52, 17.04]]}, "run_times": ["melt and quench of 2 cells with the learned potential PET-MAD, 64 runs (171 atoms): 2,475 to 5,397 s each on 4 vCPUs (AMD EPYC, Intel Xeon).", "r²SCAN relaxation, 128 runs (171 atoms): 139 to 2,448 s each on 16 vCPUs (AMD EPYC, Intel Xeon).", "HSE06 single point, 4 runs (171 atoms): 484 to 1,053 s each on 16 vCPUs (AMD EPYC, Intel Xeon)."]}